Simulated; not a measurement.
{"formula": "MgGa2S4", "space_group": "C2/c", "property": "relaxed structure and formation energy", "method": {"name": "r²SCAN", "program": "our DFT code", "known_error": "On compounds other than oxides and halides in our tests, it missed measured formation enthalpies by 0.06 eV per atom and volumes by 1.6% on average. Its competing phases and elements may have used any of our builds. Put on one zero, their energies agreed within 0.13 meV per atom in nine of ten, but about one magnetic run in fifty ended in another state."}, "notes": ["A learned potential took the relaxation's first steps, and DFT finished it. No distortion of lower symmetry was looked for, except any that an order of spins or orbitals brings, so the crystal may be unstable against one.", "The hull is built from a list of measured and predicted phases of these elements, in the same method. Most of those were relaxed by a learned potential and then loosely by DFT, which in a few left the potential's cell as it was.", "A label such as Mg1 counts that element's sites, in the structure's order.", "The formation energy is relative to hcp Mg, α-Ga and orthorhombic S₈.", "The gap in r²SCAN is typically 20 to 30% too narrow, by our tests."], "values": {"formation_energy_eV_per_atom": -1.083, "energy_above_hull_meV_per_atom": 0, "cohesive_energy_eV_per_atom": 3.83, "band_gap_eV": 2.65, "gap_is_direct": true, "least_direct_gap_eV": 2.65, "density_g_per_cm3": 3.29, "volume_Å3_per_atom": 21.06, "magnetic_order": "none", "dimensions_of_bonding": 3, "is_polar": false, "nearest_neighbours_Å": {"Ga–S": 2.19, "Mg–S": 2.52}, "neighbours": {"Mg1": "6 S (2 at 2.52, 2 at 2.60 and 2 at 2.61 Å) [MgS₆ octahedron, angles 80 to 100°]", "Mg2 and Mg3": "6 S at 2.54 to 2.72 Å [MgS₆ octahedron, angles 81 to 96°]", "Ga1, Ga2 and Ga3": "4 S at 2.19 to 2.36 Å [GaS₄ tetrahedron, angles 97 to 119°]", "S1 and S2": "1 Ga at 2.19 to 2.22 Å and 3 Mg at 2.52 to 2.61 Å", "S3": "2 Ga at 2.23 and 2.26 Å (105° apart) and 1 Mg at 2.60 Å", "S4": "2 Ga at 2.30 and 2.31 Å (83° apart) and 2 Mg at 2.66 and 2.72 Å", "S5 and S6": "3 Ga at 2.31 to 2.36 Å"}, "shortest_distances_of_other_pairs_Å": {"Ga–Ga": 3.04, "Mg–Mg": 3.75}, "lowest_mixture_of_other_formulas": [{"formula": "Mg2Ga2S5", "space_group": "P-3m1", "share_of_atoms": 0.643, "formation_energy_eV_per_atom": -1.207, "structure_is_from": "the Materials Project"}, {"formula": "Ga2S3", "space_group": "Cc", "share_of_atoms": 0.357, "formation_energy_eV_per_atom": -0.813, "structure_is_from": "the Materials Project"}], "energy_above_that_mixture_meV_per_atom": -17}, "measured": ["Measured: volume 20.81 Å³/atom (diffraction)."], "structure": {"cell": {"a": 12.861, "b": 22.63, "c": 6.411, "beta": 108.52}, "sites": [["Mg", "4e", 0, 0.044, 0.25], ["Mg", "4e", 0, 0.2188, 0.25], ["Mg", "4e", 0, 0.8699, 0.25], ["Ga", "8f", 0.1859, 0.2996, 0.8546], ["Ga", "8f", 0.2107, 0.3748, 0.3838], ["Ga", "8f", 0.215, 0.4597, 0.8849], ["S", "8f", 0.1061, 0.0442, 0.9802], ["S", "8f", 0.1078, 0.1325, 0.4803], ["S", "8f", 0.117, 0.3025, 0.4894], ["S", "8f", 0.1281, 0.217, 0.9959], ["S", "8f", 0.13, 0.3821, 0.0029], ["S", "8f", 0.1384, 0.4594, 0.5022]], "relaxed_in": "r²SCAN", "before_relaxation": {"source": "a calculated one from the Materials Project", "space_group": "C2/c", "cell": {"a": 12.826, "b": 22.622, "c": 6.414, "beta": 108.61}, "sites": [["Mg", "4e", 0, 0.0444, 0.25], ["Mg", "4e", 0, 0.2186, 0.25], ["Mg", "4e", 0, 0.8706, 0.25], ["Ga", "8f", 0.1857, 0.2995, 0.855], ["Ga", "8f", 0.2096, 0.3751, 0.3837], ["Ga", "8f", 0.2137, 0.4597, 0.8844], ["S", "8f", 0.1067, 0.0437, 0.9813], ["S", "8f", 0.1083, 0.1322, 0.481], ["S", "8f", 0.1168, 0.3023, 0.4896], ["S", "8f", 0.1277, 0.2167, 0.9953], ["S", "8f", 0.1288, 0.3819, 0.0024], ["S", "8f", 0.1364, 0.4594, 0.5014]]}}, "notes_on_the_results": {"notes": ["Through its 6 S, Mg1 shares edges with 6 Mg, and corners with 6 Ga. Through its 6 S, Mg2 shares edges with 3 Mg, and corners with 10 Ga. Through its 6 S, Mg3 shares edges with 5 Mg, and corners with 8 Ga. Through its 4 S, Ga1 shares an edge with 1 Ga, and corners with 5 Mg and 3 Ga (Ga–S–Ga 104 to 106°). Through its 4 S, Ga2 shares corners with 4 Mg and 5 Ga (Ga–S–Ga 105 to 107°). Through its 4 S, Ga3 shares corners with 3 Mg and 6 Ga (Ga–S–Ga 104 to 107°).", "Only estimates put some other structures of this formula higher, so one may still be lower. They rest partly on a stored DFT result in ABINIT's r²SCAN, shifted by a fit to the scale of our DFT code's r²SCAN, and partly on a structure that a learned potential relaxed, and DFT didn't. The nearest are in space groups I-4 and P-42m, and are estimated to lie about 5 and 25 meV per atom higher.", "The relaxed crystal is itself among the listed phases, one from the Materials Project, and the Materials Project or the COD lists a sample in its space group.", "No moments survive from a start with parallel spins.", "The band gap is direct, at Γ."]}, "run_times": {"relaxation_and_ground_state": ["The learned potential PET-MAD, first guess at the structure, which DFT may not use (42 atoms): 14 s on 4 vCPUs (AMD EPYC).", "Our DFT code, r²SCAN single point, 2 runs (42 atoms): 18 s (12 k-points, spin-polarised) and 18 s (45 k-points) on 16 vCPUs (AMD EPYC).", "Our DFT code, r²SCAN relaxation (42 atoms, 12 k-points, 5 steps): 14 s on 16 vCPUs (AMD EPYC).", "Our DFT code, r²SCAN single point with band energies, 2 runs (42 atoms, 12 k-points): 9 s (bands at 6 k-points) and 37 s (bands at 58 k-points) on 16 vCPUs (AMD EPYC).", "Together these used 27 vCPU-minutes."]}}